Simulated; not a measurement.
{"formula": "BiCl2F", "space_group": "Immm", "property": "relaxed structure and formation energy", "method": {"name": "r²SCAN+rVV10", "program": "dft", "known_error": "On layered crystals in our tests, it missed measured formation enthalpies by 0.08 eV per atom and volumes by 1.9% on average. Its competing phases and elements may have used any of our builds. Put on one zero, their energies agreed within 0.13 meV per atom in nine of ten, but about one magnetic run in fifty ended in another state."}, "notes": ["The values with spin–orbit coupling rest on a further run, with no atom moved. All the others leave it out. In our tests on four compounds of Pb, formation energies lay 0.12 eV per atom below measured enthalpies on average without the coupling, and 0.03 below with it.", "The hull is built from a list of measured and predicted phases of these elements, in the same method. Most of those were relaxed by a learned potential and then loosely by DFT, which in a few left the potential's cell as it was.", "Without spin–orbit coupling, which lowers free atoms of Tl, Pb, Bi and Po, the cohesive energy is too high.", "The formation energy is relative to rhombohedral Bi, Cl₂ molecules and F₂ molecules.", "Our list of phases has no other structure of this formula, so none was compared.", "Without spin–orbit coupling, the gap in r²SCAN+rVV10 of a compound of Pb, Bi or Po can be far wider than the real one, as it is in PbTe and Bi₂Te₃.", "With spin–orbit coupling a gap in r²SCAN+rVV10 is usually too narrow, so it needn't be nearer the real one than the gap without."], "caution": "Some of these results are doubtful; see the notes after them.", "structure": {"cell": {"a": 4.105, "b": 4.506, "c": 10.927}, "sites": [["Bi", "2a", 0, 0, 0], ["Cl", "4j", 0.5, 0, 0.1659], ["F", "2d", 0.5, 0, 0.5]], "relaxed_in": "r²SCAN+rVV10", "before_relaxation": {"source": "a calculated one from the Alexandria database", "space_group": "Immm", "cell": {"a": 4.057, "b": 4.564, "c": 13.138}, "sites": [["Bi", "2a", 0, 0, 0], ["Cl", "4j", 0.5, 0, 0.1417], ["F", "2d", 0.5, 0, 0.5]]}}, "values": {"formation_energy_eV_per_atom": -1.643, "energy_above_hull_meV_per_atom": 67, "cohesive_energy_eV_per_atom": 3.16, "band_gap_eV": 3.06, "gap_is_direct": false, "least_direct_gap_eV": 3.41, "density_g_per_cm3": 4.91, "volume_Å3_per_atom": 25.27, "magnetic_order": "none", "formation_energy_with_spin_orbit_eV_per_atom": -1.519, "band_gap_with_spin_orbit_eV": 2.22, "least_direct_gap_with_spin_orbit_eV": 2.56, "dimensions_of_bonding": 2, "is_polar": false, "nearest_neighbours_Å": {"Bi–F": 2.25, "Bi–Cl": 2.74}, "neighbours": {"Bi": "2 F at 2.25 Å (180° apart) and 4 Cl at 2.74 Å [BiF₂Cl₄ octahedron, angles 83 to 97°]", "Cl": "2 Bi at 2.74 Å (97° apart)", "F": "2 Bi at 2.25 Å (180° apart)"}, "lowest_mixture_of_other_formulas": [{"formula": "BiCl3", "space_group": "Cmc2_1", "share_of_atoms": 0.667, "formation_energy_eV_per_atom": -1.23, "structure_is_from": "our own calculations"}, {"formula": "BiF3", "space_group": "Pnma", "share_of_atoms": 0.333, "formation_energy_eV_per_atom": -2.671, "structure_is_from": "the Materials Project"}], "energy_above_that_mixture_meV_per_atom": 67}, "notes_on_the_results": {"notes": ["DFT reaches this structure both by itself and after a learned potential has taken the relaxation's first steps. No distortion of lower symmetry was looked for, except any that an order of spins or orbitals brings, so the crystal may be unstable against one.", "The crystal's relaxation moved far from the starting structure.", "Through its 4 Cl and 2 F, Bi shares edges with 2 Bi, and corners with 2 Bi (Bi–F–Bi 180°).", "The strongest bonds, judged by their lengths, form layers, and the shortest contact between those is Cl–Cl at 3.56 Å.", "No moments survive from a start with parallel spins.", "The band gap is indirect, from the zone-boundary point k = (0.5, 0.5, 0.5) to the zone-boundary point k = (0, 0.5, 0.5). The least direct gap lies at the zone-boundary point k = (0, 0.5, 0.5). Here k is in the reciprocal axes of the conventional cell."]}, "run_times": {"relaxation_and_ground_state": ["The learned potential PET-MAD, first guess at the structure, which DFT may not use (4 atoms): 11 s on 4 vCPUs (AMD EPYC).", "r²SCAN+rVV10 single point, 3 runs (4 atoms): from 4 s (120 k-points, spin-polarised) to 6 s (72 k-points, spin-polarised) on 4 vCPUs, summing to 14 s.", "r²SCAN+rVV10 relaxation, 3 runs (4 atoms): from 4 s (64 k-points, 6 steps) to 8 s (120 k-points, 7 steps) on 4 vCPUs (Intel Xeon 6975P-C), summing to 17 s.", "r²SCAN+rVV10 relaxation (4 atoms, 432 k-points, 2 steps): 5 s on 16 vCPUs (Intel Xeon).", "r²SCAN+rVV10 single point with band energies, 3 runs (4 atoms, 120 k-points): from 3 s (bands at 8 k-points) to 6 s (bands at 33 k-points) on 4 vCPUs, summing to 15 s.", "r²SCAN+rVV10+SOC single point with band energies, 2 runs (4 atoms, 64 k-points): 7 s (bands at 12 k-points) and 7 s (with a search for the band edges over many further k-points) on 4 vCPUs (Intel Xeon 6975P-C).", "Together these used 6.1 vCPU-minutes."]}}